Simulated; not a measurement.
{"formula": "Ca2CoNi3Ge4", "space_group": "P-4m2", "property": "electric field gradients and quadrupole couplings", "method": {"name": "r²SCAN", "program": "our DFT code", "known_error": "In our tests on 74 crystals, none a known magnet or with a U, 83 quadrupole couplings lay typically 10% from the measured ones, but small ones can be far off, and in four salts with nearly degenerate d orbitals Fe's Mössbauer splittings were mostly 1.6 to 3 times too large."}, "notes": ["The gradients are for atoms at rest. Vzz is the tensor's principal value of largest size. A coupling is the size of eQVzz/h, for the isotope's tabulated quadrupole moment Q (Stone, IAEA, INDC(NDS)-0833, 2021). A site's number counts its element's sites in the structure's order.", "The gradients are those of the magnetic state, whose order, uneven filling of the orbitals or slight distortion can give a site a gradient or an asymmetry that the structure's symmetry forbids. Where it makes a site's atoms differ, the largest is given. An NQR line leaves out the hyperfine field of that order, which would split it.", "The remaining notes are on the crystal's structure and ground state.", "r²SCAN puts the magnetic metals Cr, Fe and Co too low in energy beside many of their compounds, so one that has been made can seem unstable, most of all where that element is among its competing phases.", "r²SCAN can give a metal moments that are too large, or that the real one lacks, and can choose the wrong order."], "caution": "Some of these results are doubtful; see the notes after them.", "values": {"sites": {"Ca": {"Vzz_1e21_V_per_m2": 0.64, "asymmetry": 0.31, "isotope": "43Ca", "quadrupole_coupling_size_MHz": 0.631, "highest_NQR_line_MHz": 0.134}, "Co": {"Vzz_1e21_V_per_m2": -1.39, "asymmetry": 0.0, "Vzz_axis": "along c", "isotope": "59Co", "quadrupole_coupling_size_MHz": 14.2, "highest_NQR_line_MHz": 3.03}, "Ni1": {"Vzz_1e21_V_per_m2": -0.71, "asymmetry": 0.0, "isotope": "61Ni", "quadrupole_coupling_size_MHz": 2.79, "highest_NQR_line_MHz": 1.39}, "Ni2": {"Vzz_1e21_V_per_m2": -2.77, "asymmetry": 0.02, "isotope": "61Ni", "quadrupole_coupling_size_MHz": 10.9, "highest_NQR_line_MHz": 5.43}, "Ge1": {"Vzz_1e21_V_per_m2": -9.61, "asymmetry": 0.0, "isotope": "73Ge", "quadrupole_coupling_size_MHz": 45.6, "highest_NQR_line_MHz": 7.59}, "Ge2": {"Vzz_1e21_V_per_m2": -10.1, "asymmetry": 0.0, "isotope": "73Ge", "quadrupole_coupling_size_MHz": 47.7, "highest_NQR_line_MHz": 7.95}, "Ge3": {"Vzz_1e21_V_per_m2": -0.68, "asymmetry": 0.57, "isotope": "73Ge", "quadrupole_coupling_size_MHz": 3.21, "highest_NQR_line_MHz": 0.52}}}, "structure": {"cell": {"a": 4.061, "c": 9.764}, "sites": [["Ca", "2g", 0, 0.5, 0.2488], ["Co", "1a", 0, 0, 0], ["Ni", "1b", 0.5, 0.5, 0], ["Ni", "2g", 0, 0.5, 0.6278], ["Ge", "1c", 0.5, 0.5, 0.5], ["Ge", "1d", 0, 0, 0.5], ["Ge", "2g", 0, 0.5, 0.8744]], "relaxed_in": "r²SCAN", "starting_structure": "a calculated one from the Alexandria database"}, "ground_state": {"method": "r²SCAN", "program": "our DFT code", "energy_above_hull_meV_per_atom": 29, "magnetic_order": "antiferromagnetic"}, "notes_on_the_results": {"notes": ["At Co, a coarser mesh of k-points changes the gradient by 6%.", "By Löwdin's projections, Co's d orbitals hold 7.88 electrons, and dxy + dx²−y² − (dxz + dyz)/2 − dz² is −0.17, with z along the axis of Vzz. These counts move charge from anions to cations, so they compare only between sites with like neighbours, and to about 0.03 electron. A positive imbalance makes Vzz more positive, but uneven p orbitals, which aren't counted, often outweigh it.", "The gradient at Ni1 and Ni2 is less sure than the known error says. In our repeats of gradients over 0.3 × 10²¹ V/m² that passed our other checks, our DFT code's and VASP's sizes differed by over a quarter at 17 of 48 sites of Ni and 12 of 44 of Ir, against 4% of all others.", "At Ca, Ni1, Ni2, Ge1, Ge2 and Ge3, a coarser mesh of k-points may change the gradient by up to a quarter, or by 0.04 × 10²¹ V/m² where it is small.", "The remaining notes are on the crystal's structure and ground state.", "The crystal lies 29 meV per atom above another structure of this formula, one from our own calculations in space group P-4m2 too but with its atoms arranged differently."]}, "run_times": {"this_property": ["Our DFT code, r²SCAN single point with electric field gradients, 2 runs (20 atoms, spin-polarised): 1.7 min (288 k-points) and 2.2 min (576 k-points) on 16 vCPUs (AMD EPYC).", "Our DFT code, r²SCAN single point (20 atoms, 288 k-points, spin-polarised): 1.8 min on 16 vCPUs (AMD EPYC).", "Together these used 91 vCPU-minutes."]}}